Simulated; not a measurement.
{"formula": "Hg2ZnTe3", "space_group": "Cc", "property": "point defect", "of": {"defect": "Te vacancy", "site": ["Te", "4a", 0.1428, 0.0846, 0.3833]}, "method": {"name": "DD-RSH-CAM supercell at one k-point, with the atoms held where r²SCAN+rVV10 left them after a search in PBEsol, and corrected for its size", "program": "VASP 6.6.1, with our DFT code for the band gap and the permittivities, and pydefect 0.10.1 for the correction", "known_error": "Seven anion vacancies' levels were 0.2 eV from measured ones on average."}, "notes": ["Only the nearest neighbours are listed, so longer bonds may be left out.", "The remaining notes are on the crystal's structure and ground state.", "With spin–orbit coupling a gap in r²SCAN+rVV10 is usually too narrow, so it needn't be nearer the real one than the gap without."], "caution": "Some of these results are doubtful; see the notes after them.", "structure": {"cell": {"a": 7.79, "b": 13.539, "c": 7.785, "beta": 109.25}, "sites": [["Hg", "4a", 0, 0.0847, 0], ["Hg", "4a", 0.0037, 0.2551, 0.4996], ["Zn", "4a", 0.0009, 0.42, 0.9984], ["Te", "4a", 0.1163, 0.4261, 0.3588], ["Te", "4a", 0.1212, 0.2603, 0.8824], ["Te", "4a", 0.1428, 0.0846, 0.3833]], "relaxed_in": "r²SCAN+rVV10", "starting_structure": "a calculated one from the Alexandria database"}, "values": {"host_band_gap_eV": 0.89, "stable_charges": [2, 0], "transition_levels": [{"charges": "+2/0", "above_valence_band_eV": 0.45, "below_conduction_band_eV": 0.43}]}, "ground_state": {"method": "r²SCAN+rVV10", "program": "our DFT code", "energy_above_hull_meV_per_atom": 5, "magnetic_order": "none"}, "notes_on_the_results": {"notes": ["Those differ slightly, which adds to the error of any difference between the runs, and can by itself fail a check.", "Charges from +2 to −4 were calculated, in a supercell of 48 atoms whose images lie 11.9 Å apart. There, at one mean-value k-point, away from Γ, VASP relaxed 22 defect structures with PBEsol, and then, with r²SCAN+rVV10, the best at each charge that the defect held. A relaxation stops, often at its first step in the second functional, once it is predicted to gain under 4 meV more in the first or 8 meV in the second, and that gain is counted. One that runs out of steps may have up to 50 meV left. The size correction (after Kumagai and Oba) uses a static permittivity of 16.3 to 16.6 by axis, from our DFT code's perturbation theory with r²SCAN. That functional gives this crystal a direct gap of only 0.23 eV, so the permittivity is a rough one, from a coarse k-mesh that avoids the points of high symmetry. Of three sites it is on the one that is lowest at a charge of +2, by 0.02 and 0.20 eV in PBEsol. Its other charges were started only there, and on another site its levels may differ.", "VASP then ran DD-RSH-CAM on four of the defect's structures and on the perfect cell, with the atoms held. Those are the states that were stable in r²SCAN or might become so, and the hybrid hasn't tested any other charge. The valence-band top is the perfect cell's highest level, moved by r²SCAN's step from its k-point to the true top, and the gap of 0.9 eV is DD-RSH-CAM's by our DFT code. Spin–orbit coupling is left out, and may narrow that gap by up to a few tenths of an eV. DD-RSH-CAM's share of exact exchange falls from 100% at short range to 8% at long range, which is the inverse of the crystal's electronic permittivity, and is half way between at 0.4 Å.", "As the Fermi level rises through the gap, the defect's charge goes from +2 to 0. (+2/0) lies 0.45 eV above the valence-band top and 0.43 eV below the conduction-band bottom. It takes more than one electron at once (negative U), and there the charge +1 lies 0.42 eV higher by a hydrogen-like estimate. No negative state was found to be stable in the gap (though the crossing (0/−2) lies only 0.04 eV inside the conduction band).", "Counting from the valence-band top, the study from r²SCAN+rVV10's energies, in HSE06's gap of 0.7 eV, has (+2/0) at 0.29 eV; (0/−2) at 0.63 eV. That puts (+2/0) 0.37 eV and (0/−2) 0.03 eV below HSE06's conduction-band bottom.", "At a charge of +2, its nearest Zn (at first 2.63 Å away) moves about 0.65 Å outwards, and its 3 nearest Hg (at first 2.82 Å away) move about 0.65 Å outwards. At a charge of 0, one Hg atom nearby moves 1.0 Å towards the site, and then has 1 Hg at 2.73 Å and 3 Te at 3.05 to 3.11 Å, while 2 other Hg atoms move 0.7 to 0.9 Å.", "The remaining notes are on the crystal's structure and ground state.", "In r²SCAN+rVV10, a gap as narrow as this crystal's is often half the real one, or less."]}, "run_times": {"this_property": ["Our DFT code, r²SCAN DFPT permittivity and Born charges with their ground state (12 atoms, 108 k-points, 240-point k-mesh for the density and further k-points of its own for the field's response): 4.3 min on 16 vCPUs (AMD EPYC).", "Our DFT code, RPA@r²SCAN dielectric matrix at one q-point with its ground state (12 atoms, 1 k-point, 1,617 empty bands, 150 eV screening cutoff): 25 s on 16 vCPUs (AMD EPYC).", "Our DFT code, DD-RSH-CAM single point (12 atoms, 36 k-points): 4.1 min on 16 vCPUs (AMD EPYC).", "Our DFT code, DD-RSH-CAM's screened stand-in single point with band energies (12 atoms, 36 k-points, bands at 5 k-points): 5.8 min on 16 vCPUs (AMD EPYC).", "Our DFT code, r²SCAN single point, 2 runs (12 atoms): 32 s (3×3×3 k-mesh) and 72 s (108 k-points) on 4 vCPUs (Intel Xeon).", "Our DFT code, r²SCAN single point with band energies, 4 runs (12 atoms): from 21 s (60 k-points, bands at 4 k-points) to 75 s (4×4×4 k-mesh, bands at 94 k-points) on 4 vCPUs, summing to 2.6 min.", "Our DFT code, HSE06 single point (12 atoms, 36 k-points): 1.7 min on 16 vCPUs (AMD EPYC).", "Our DFT code, HSE06 single point with band energies (12 atoms, 36 k-points, bands at 5 k-points): 4.6 min on 16 vCPUs (Intel Xeon).", "Our DFT code, r²SCAN DFPT permittivity and Born charges with their ground state (12 atoms, 3×3×3 k-mesh): 14 min on 4 vCPUs (AMD EPYC 9R45).", "Our DFT code, r²SCAN DFPT Γ-point phonons with their ground state (12 atoms, 3×3×3 k-mesh): 3.7 min on one H100 GPU.", "pydefect, finite-size charge corrections, 26 runs: 1 to 4 s each on 4 vCPUs, summing to 60 s.", "Its runs, timed or not, include those on the perfect crystal, and the semilocal search for the defect's structures."]}}